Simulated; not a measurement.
{"formula": "LaNi2AsN", "space_group": "Cmcm", "property": "surface energy and work function", "of": {"face": "(0 1 0)", "terminations": ["2 Ni, with As at 0.72 Å beneath it as cut", "La, with 2 N at 0.44 Å beneath it as cut"]}, "method": {"name": "r²SCAN on a slab", "program": "dft", "known_error": "In our r²SCAN tests, work functions were 0.2 eV too low on average and up to 0.7 (37 faces of 16 crystals), and five elements' mean surface energies within 21% of measurement; compounds' are untested."}, "notes": ["The slab has no spin, so any moment that Ni would take up at the face is left out.", "The surface stress is rough: in our test on one face of a metal, it went from 0.8 to 1.9 N/m with the mesh and the thickness.", "The cut breaks 31.2 La–Ni (3.17 to 3.29 Å), 11.7 La–As (3.07 to 3.20 Å) and 7.8 Ni–N (1.96 Å) bonds per nm², for the two new faces together.", "The slab's two sides differ, so its energy and stress are their means, and any pair of numbers is in the order of the terminations.", "The slab is bare and stoichiometric. A learned potential (PET-OMat) chose its cut and starting positions, from which r²SCAN relaxed it, with its middle held. A reconstruction may have been missed, and no other thickness was tried."], "structure": {"cell": {"a": 3.702, "b": 11.374, "c": 6.919}, "sites": [["La", "4c", 0, 0.4616, 0.25], ["Ni", "8f", 0, 0.1689, 0.0533], ["As", "4c", 0, 0.7319, 0.25], ["N", "4a", 0, 0, 0]], "relaxed_in": "r²SCAN", "starting_structure": "a calculated one from the Materials Project", "slab": {"atoms": 30, "thickness_A": 17.1, "surface_cell": {"a": 3.7, "b": 6.92, "gamma": 90.0}}}, "values": {"mean_surface_energy_J_per_m2": 1.05, "work_function_eV": [4.81, 1.92], "mean_tensile_surface_stress_averaged_over_directions_N_per_m": 0.8, "outer_atoms_move_out_from_slab_middle_A": [{"Ni": -0.42}, {"La": -0.06}]}, "ground_state": {"method": "r²SCAN", "program": "dft", "energy_above_hull_meV_per_atom": 0, "magnetic_order": "none"}, "run_times": {"this_property": ["The learned potential PET-OMat, first guess at the structure, which DFT may not use (10 atoms): 9 s on 4 vCPUs (Intel Xeon).", "The learned potential PET-OMat, screening and relaxations of candidate slabs, 3 runs (at most 112 atoms): from 25 s (1 face) to 3.1 min (15 faces) on 16 vCPUs (AMD EPYC), summing to 4.5 min.", "r²SCAN relaxation in a fixed cell, 3 runs (cell with vacuum): from 48 s (30 atoms, 60 k-points, 5 steps) to 1.9 min (50 atoms, 28 k-points, 6 steps) on 16 vCPUs (AMD EPYC), summing to 3.9 min.", "r²SCAN single point, 6 runs: from 25 s (10 atoms, 1,440 k-points) to 2.8 min (50 atoms, 60 k-points, cell with vacuum) on 16 vCPUs (AMD EPYC), summing to 6.8 min.", "Together these used 4.0 vCPU-hours.", "These runs were for 3 cuts of its faces together."]}}